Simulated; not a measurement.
{"formula": "SrBiCuS3", "space_group": "Pnma", "property": "refractive index and optical absorption", "method": {"name": "r²SCAN by independent particles, moved to HSE06's gap, without excitons, local fields, phonons or spin–orbit coupling", "program": "dft", "known_error": "In our tests on 54 crystals with direct gaps over 1.2 eV, it missed the refractive index measured below the gap by 3% on average, while Abbe numbers were about a quarter too high, and absorption near the edge was often only half the measured."}, "notes": ["If p, d or f levels of Bi form a band edge, spin–orbit coupling mixes them, which can brighten a weak or forbidden transition, though not one that parity forbids, and can shrink the spread between polarisations.", "The onsets share the error of HSE06's gap. In our tests on 56 compounds of Tl, Pb or Bi, HSE06 without spin–orbit coupling missed the measured gap by 0.5 eV on average, and was usually too wide.", "The remaining notes are on the crystal's structure and ground state.", "r²SCAN puts Cu's and Ag's filled d levels too high, so such a compound's gap is typically 0.6 to 1.1 eV too narrow, and can close.", "With spin–orbit coupling a gap in r²SCAN is usually too narrow, so it needn't be nearer the real one than the gap without."], "caution": "Some of these results are doubtful; see the notes after them.", "structure": {"cell": {"a": 11.722, "b": 4.022, "c": 11.429}, "sites": [["Sr", "4c", 0.1771, 0.25, 0.0048], ["Bi", "4c", 0.4824, 0.25, 0.8135], ["Cu", "4c", 0.2676, 0.25, 0.2831], ["S", "4c", 0.1261, 0.25, 0.443], ["S", "4c", 0.2869, 0.25, 0.6989], ["S", "4c", 0.4515, 0.25, 0.354]], "relaxed_in": "r²SCAN", "starting_structure": "a guess, made by putting other elements into another crystal's structure, and relaxing or resizing it with learned potentials"}, "values": {"refractive_index_at_long_wavelengths": 2.83, "electronic_permittivity": 8.03, "refractive_index_at_589_nm": 3.2, "refractive_index_at_589_nm_by_polarisation": {"along a": 3.16, "along b": 3.13, "along c": 3.31}, "birefringence_at_long_wavelengths": 0.079, "birefringence_at_589_nm": 0.183, "abbe_number": null, "onset_of_direct_absorption_at_1_per_μm_eV": 2.27, "onset_above_band_gap_eV": 0.32, "onset_of_direct_absorption_at_10_per_μm_eV": 2.7, "direct_absorption_at_589_nm_per_μm": 0.29, "efficiency_of_an_ideal_solar_cell_0.5_μm_thick_by_direct_absorption_percent": 16.3}, "ground_state": {"method": "r²SCAN", "program": "dft", "energy_above_hull_meV_per_atom": 0, "magnetic_order": "none"}, "notes_on_the_results": {"notes": ["Every transition is moved up by 0.66 eV, which makes the least direct gap 1.95 eV, as in HSE06. That is also its band gap.", "The transition across r²SCAN's least direct gap, at Γ, is forbidden or nearly so: its Kane energy 2|p|²/m is under 0.01 eV. The first transition at that point whose mean Kane energy is 1 eV or more lies 1.89 eV higher.", "Direct absorption that is under 1 per μm, but can still matter in a thick piece, begins at the least direct gap of 1.95 eV.", "Some polarisation reaches 1 per μm at 2.17 eV, and at 2.36 eV all of them do, a spread of 0.19 eV. By axis, it is first reached at 2.30 eV along a, 2.36 eV along b and 2.17 eV along c.", "Up to 9 eV, the mean ε₂, smoothed, has a peak of 13 at 5.2 eV.", "Light of 589 nm lies above the direct gap, so the index there is the real part of a complex one, which we haven't tested and which can change fast with the wavelength. The mean index rises by 0.4007 from 656 to 486 nm, for an Abbe number of 5.5, which doesn't count, since the crystal absorbs at or near those wavelengths.", "Sunlight (AM1.5G) offers 15.7 mA/cm² above the band gap of 1.95 eV, of which a film 500 nm thick on a mirror, with no reflection at its front, absorbs 10.8. With only the radiative loss of a perfect absorber with that gap, a film's efficiency would be 16.3%.", "Spin–orbit coupling, which is left out, narrows the least direct gap by 0.56 eV, and may move the onsets by as much. The absorption at 589 nm could then be much stronger. A solar cell's efficiency could be far from this one."]}, "run_times": {"this_property": ["HSE06 single point with band energies (24 atoms, 32 k-points, bands at 1 k-point): 46 s on 32 vCPUs (AMD EPYC).", "r²SCAN single point with independent-particle optics, 2 runs (24 atoms, 32 k-points): 44 s (1 k-point for the optics, 55 empty bands) and 24 min (121 empty bands) on 4 vCPUs (AMD EPYC).", "Together these used 2.0 vCPU-hours."]}}